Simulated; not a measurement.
{"formula": "Cs2EuNb6Br18", "space_group": "R-3", "property": "magnetic ordering temperature, exchange couplings and magnons", "method": {"name": "r²SCAN+U (U = 5.4 eV on Eu) linear response, with a classical Monte Carlo", "program": "The DFT code and UppASD 6.0.2", "known_error": "In our tests its ordering temperature was within a fifth of the measured one for two antiferromagnetic insulators of Eu, but up to nearly twice it for two ferromagnetic ones and for MnF₂, and 14 to 41% too low for 9 of 12 insulators of 3d elements."}, "notes": ["These values belong to the calculated collinear order, which may well not be the real one, and another order would have others.", "The spins are turned slightly, with all the electrons free to relax, and the energy is mapped on E = −Σ J e·e over pairs of unit vectors, so a positive J favours parallel spins.", "The response is on a k-mesh of 27 points, with 282 empty bands and a smearing of 0.05 eV.", "The remaining notes are on the crystal's structure and ground state.", "r²SCAN can make the volume of a compound of divalent Eu 5% too small.", "r²SCAN puts europium's filled 4f states too high, so the real gap may be much wider than r²SCAN's.", "r²SCAN+rVV10 can choose the wrong magnetic order, or give one to a crystal that really has none."], "caution": "Some of these results are doubtful; see the notes after them.", "values": {"curie_temperature_K": null}, "structure": {"cell": {"a": 9.905, "c": 27.345}, "sites": [["Cs", "6c", 0, 0, 0.2771], ["Eu", "3a", 0, 0, 0], ["Nb", "18f", 0.0336, 0.1867, 0.5438], ["Br", "18f", 0.0323, 0.2608, 0.9375], ["Br", "18f", 0.0409, 0.2293, 0.3917], ["Br", "18f", 0.0608, 0.2507, 0.1658]], "relaxed_in": "r²SCAN+rVV10", "starting_structure": "a calculated one from the Open Quantum Materials Database"}, "ground_state": {"method": "r²SCAN+rVV10", "program": "dft", "energy_above_hull_meV_per_atom": 0, "magnetic_order": "ferromagnetic", "kind_of_order_is_decided_in_this_method": false}, "notes_on_the_results": {"notes": ["In this calculation it is an insulator. Its spins are Eu 6.97 μB, with what they induce around them.", "No coupling reaches 0.01 meV, so its spins are as good as free, and there are no values.", "In our tests this response put near neighbours' couplings up to about 4 meV too far in favour of the order that it started from. With couplings as weak as these, that can decide whether the order is stable, and raise its temperature and its magnons' energies and speeds.", "The remaining notes are on the crystal's structure and ground state.", "The magnetic order is undecided, since the lowest states are too close to rank with confidence. The spins lie 9.9 Å or more apart and hardly couple, so they would be paramagnetic at all but the lowest temperatures."]}, "run_times": {"this_property": ["r²SCAN+U single point (27 atoms, 25 k-points, spin-polarised, light settings): 11 s on 16 vCPUs (AMD EPYC).", "r²SCAN+U single point with exchange couplings (27 atoms, 3×3×3 k-mesh, spin-polarised): 4.0 min on 16 vCPUs (AMD EPYC).", "Together these used 67 vCPU-minutes."]}}